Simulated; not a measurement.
{"formula": "Sr3WN4", "space_group": "Pmn2_1", "property": "point defect", "of": {"defect": "La on Sr's site", "site": ["Sr", "4b", 0.2433, 0.3255, 0.4989]}, "method": {"name": "r²SCAN supercell at one k-point, searched from several starting structures in PBEsol, corrected for its size, and set against HSE06's band edges", "program": "VASP 6.6.1, with our DFT code for the band edges and the permittivity, and pydefect 0.10.1 for the correction"}, "notes": ["Charges from +1 to −1 were calculated, in a supercell of 64 atoms whose images lie 11.4 Å apart. There, at one mean-value k-point, away from Γ, VASP relaxed eleven defect structures with PBEsol, and then, with r²SCAN, the best at each charge that the defect held. A relaxation stops, often at its first step in the second functional, once it is predicted to gain under 4 meV more in the first or 8 meV in the second, and that gain is counted. One that runs out of steps may have up to 50 meV left. The size correction (after Kumagai and Oba) uses a static permittivity of 8.9 to 11.7 by axis. Of two sites it is on the one that is lowest at a charge of +1, by 0.12 eV in PBEsol. Its other charges were started only there, and on another site its levels may differ.", "The remaining notes are on the crystal's structure and ground state.", "The gap in r²SCAN is typically 20 to 30% too narrow, by our tests."], "caution": "Some of these results are doubtful; see the notes after them.", "values": {"host_band_gap_eV": 3.13, "stable_charges": [1, 0], "transition_levels": [{"charges": "+1/0", "above_valence_band_eV": 2.87, "below_conduction_band_eV": 0.26, "kind": "probably a shallow donor"}], "formation_energy_with_fermi_level_at_valence_band_top_eV": {"+1": -1.75, "0": 1.12}, "formation_energy_with_fermi_level_in_mid_gap_eV": -0.19, "growth_for_these_energies": {"favours_the_defect": "most", "chemical_potentials_from_elements_at_0_K_eV": {"La": -1.27, "Sr": -0.13}, "in_equilibrium_with": ["solid Sr₅W₂N₇ (structure by analogy)", "solid LaN from our own calculations"]}, "unpaired_electrons": {"+1": 0, "0": 1}}, "structure": {"cell": {"a": 7.922, "b": 6.885, "c": 5.69}, "sites": [["Sr", "2a", 0, 0.1437, 0], ["Sr", "4b", 0.2433, 0.3255, 0.4989], ["W", "2a", 0, 0.821, 0.4662], ["N", "2a", 0, 0.0878, 0.5459], ["N", "2a", 0, 0.8161, 0.142], ["N", "4b", 0.2023, 0.692, 0.5525]], "relaxed_in": "r²SCAN", "starting_structure": "a calculated one from the Open Quantum Materials Database"}, "ground_state": {"method": "r²SCAN", "program": "our DFT code", "energy_above_hull_meV_per_atom": 49, "magnetic_order": "none"}, "notes_on_the_results": {"notes": ["Aligned by the mean electrostatic potential, HSE06's valence-band top lies 0.49 eV below r²SCAN's, and its conduction-band bottom 0.16 eV above r²SCAN's, whose gap is 2.48 eV with the supercell's settings. These values leave out spin–orbit coupling, which hardly changes the ground state's gap. Unless it is said below, a deep level stays put while those edges move, so its depth changes by that edge's shift.", "At a charge of 0 the electron has a wide orbital made of the band's own states, so that electron's energy is counted from the conduction-band bottom, and moves with it from r²SCAN to HSE06.", "At a charge of +1, it has 4 N at 2.33 to 2.46 Å, where Sr had 4 N at 2.40 to 2.58 Å. At a charge of 0, with one unpaired electron and 35% of the atoms' spin on one La and one Sr, it has 4 N at 2.34 to 2.53 Å, where Sr had 4 N at 2.40 to 2.58 Å.", "The following capture's numbers are only for information, and aren't settled, since a carrier has a wide orbital, which so small a cell confines. At a charge of 0 the defect can capture a hole from the valence-band top, which frees 2.87 eV. The atoms then move, by 2.6 amu^½ Å in mass-weighted distance, and give 0.49 eV to phonons, so the emission peaks at 2.38 eV. Of that relaxation, 0.21 eV is the correction for the cell's size, mostly for the ions' polarisation beyond it. The motion and its forces are only those within the cell. By the forces that set off that motion, the phonons' mean energy is 50 meV, and so the Huang–Rhys factor is 9.9. That makes the band 0.37 eV wide at half its height in the cold, and 0.43 eV at 300 K. The two states' parabolas cross 2.9 eV up, which is the classical barrier to capture without light. Any error in HSE06's gap passes into these energies.", "Where La has a partly filled d or f shell, its levels are less sure, since r²SCAN misplaces such a shell. At a charge of −1 the extra electrons spread widely from each of the search's usual starting structures that settled in PBEsol, whose conduction band lies too low. So four distorted starting structures were relaxed again at a k-point where that band lies 0.32 eV higher. None gave a settled structure with those electrons localised in the gap. A DX centre isn't ruled out.", "N₂ is taken as no richer than at 1000 K and 1 bar, and all else is at 0 K. With the Fermi level less than 1.75 eV above the valence-band top its energy is below zero, so it would form until it had pushed the Fermi level back.", "The level (+1/0) is probably shallow, since nearly all of its depth is the correction for the cell's size. Only the nearest neighbours are listed, so longer bonds may be left out. HSE06 often makes so wide a gap too narrow, by a few tenths of an eV or, in the widest, by over 2 eV, so levels may lie further from one edge or both than is given, and one just inside the true gap may be missed. The edges' error also passes into the formation energies of charged states, and of those with a shallow or localised carrier.", "The remaining notes are on the crystal's structure and ground state.", "The crystal lies 49 meV per atom above another structure of this formula, one built by analogy with a form of Sr₃MoN₄, in space group C2/c."], "on_the_method": {"known_error": "Twenty donors' levels were 0.15 eV from measured ones on average, but the seven deeper than 0.1 eV were 0.4 off and the worst 1.4; formation energies were 0.5 eV off for Schottky and Frenkel pairs, nearly all in halides, and a like calculation of neutral oxygen vacancies was 0.8 eV off."}}, "run_times": {"this_property": ["Our DFT code, r²SCAN single point (16 atoms, 36 k-points): 10 s on 4 vCPUs (AMD EPYC).", "Our DFT code, HSE06 single point with band energies (16 atoms, 36 k-points, bands at 1 k-point): 65 s on 16 vCPUs (AMD EPYC).", "Our DFT code, r²SCAN single point with band energies (16 atoms, 90 k-points, bands at 4 k-points): 20 s on 4 vCPUs (AMD EPYC).", "Our DFT code, r²SCAN DFPT Γ-point phonons, permittivity and Born charges with their ground state (16 atoms, 48 k-points, further k-points of its own for the field's response): 57 s on 16 vCPUs (AMD EPYC).", "pydefect, finite-size charge corrections, 13 runs: 2 to 3 s each on 4 vCPUs (AMD EPYC), summing to 28 s.", "Its runs, timed or not, include those on the perfect crystal, and any on an element, but not those behind its hull of competing phases."]}}